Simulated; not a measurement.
{"formula": "Tl2FeBr2F2", "space_group": "C2/m", "property": "band gap", "method": {"name": "HSE06, without phonons or spin–orbit coupling, but for the values that name the coupling", "program": "dft", "known_error": "In our tests on 44 magnetic insulators of 3d metals, HSE06 missed the measured gap, mostly an edge of absorption, by 0.7 eV on average, and was usually too wide."}, "notes": ["Whether the gap is direct is judged in the zone of the magnetic cell, which is twice as large as the crystal's primitive cell and folds its bands.", "Excitations within a partly filled d shell can absorb light far below this gap.", "That is with the moments along c, and is only an estimate, since a magnet's band edges may be other states in the two methods.", "The remaining notes are on the crystal's structure and ground state.", "r²SCAN+U+rVV10 can choose the wrong magnetic order, or give one to a crystal that really has none."], "structure": {"cell": {"a": 12.424, "b": 3.973, "c": 7.809, "beta": 122.18}, "sites": [["Tl", "4i", 0.173, 0, 0.7159], ["Fe", "2a", 0, 0, 0], ["Br", "4i", 0.4419, 0, 0.7249], ["F", "4i", 0.1741, 0, 0.0638]], "relaxed_in": "r²SCAN+U+rVV10 (U = 2.5 eV on Fe)", "starting_structure": "a calculated one from the Alexandria database"}, "values": {"band_gap_eV": 3.45, "gap_type": "indirect", "least_direct_gap_eV": 3.68, "band_gap_with_spin_orbit_eV": 3.3, "sizes_of_the_largest_moments_within_atomic_spheres_μB": {"Fe": 3.34}}, "ground_state": {"method": "r²SCAN+U+rVV10", "program": "dft", "energy_above_hull_meV_per_atom": 45, "band_gap_eV": 3.08, "band_gap_with_spin_orbit_eV": 2.93, "magnetic_order": "antiferromagnetic"}, "notes_on_the_results": {"notes": ["The gap with spin–orbit coupling is HSE06's, less the 0.15 eV that the coupling takes from the gap in r²SCAN+U+rVV10 on this structure."]}, "run_times": {"this_property": ["HSE06 single point with band energies, 2 runs (14 atoms, 25 k-points, bands at 9 k-points, spin-polarised): 53 to 72 s each on 16 vCPUs (Intel Xeon).", "PBEsol+U single point, 2 runs (14 atoms, 12 k-points, spin-polarised): 4 to 9 s each on 4 vCPUs.", "PBEsol+U search for the lowest filling of the orbitals (14 atoms, 12 k-points, spin-polarised, light settings): 44 s on 4 vCPUs (Intel Xeon).", "Together these used 37 vCPU-minutes."]}}